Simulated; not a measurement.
{"formula": "Ti3Ru4Sn", "space_group": "Pmmm", "property": "Mössbauer parameters", "of": {"nucleus": "99Ru"}, "method": {"name": "r²SCAN", "program": "dft", "known_error": "In our tests its isomer shifts missed 11 measured ones by 0.06 mm/s on average, of a range of 1.9."}, "notes": ["The parameters are for atoms at rest. Velocities are for the γ ray of 89.4 keV. The coupling is eQVzz, for the excited level's tabulated quadrupole moment Q of +231 mb (Stone, IAEA, INDC(NDS)-0833, 2021). A site's number counts its element's sites in the structure's order.", "The isomer shift is against Ru metal, from the density at the nucleus by a straight line that is fitted to the measured shifts of 11 sites. Four of those are complex ions, which we calculated in salts of our own choice. We haven't compared this nucleus's calculated couplings with measured ones.", "Spin–orbit coupling is left out, which can move the gradients at and beside Sn. In our tests it moved some heavy elements' by next to nothing, and Bi's in Bi₂Se₃ by over half."], "values": {"sites": {"Ru1": {"isomer_shift_mm_per_s": -0.01, "quadrupole_coupling_mm_per_s": 0.14, "Vzz_1e21_V_per_m2": 1.84, "asymmetry": 0.23, "Vzz_axis": "along a"}, "Ru2": {"isomer_shift_mm_per_s": -0.46, "quadrupole_coupling_mm_per_s": -0.18, "Vzz_1e21_V_per_m2": -2.27, "asymmetry": 0.03, "Vzz_axis": "along b"}, "Ru3": {"isomer_shift_mm_per_s": -0.19, "quadrupole_coupling_mm_per_s": 0.08, "Vzz_1e21_V_per_m2": 1.0, "asymmetry": 0.12, "Vzz_axis": "along a"}}, "mean_isomer_shift_mm_per_s": -0.21}, "structure": {"cell": {"a": 3.116, "b": 4.369, "c": 8.757}, "sites": [["Ti", "1a", 0, 0, 0], ["Ti", "2r", 0, 0.5, 0.2482], ["Ru", "1f", 0.5, 0.5, 0], ["Ru", "1h", 0.5, 0.5, 0.5], ["Ru", "2s", 0.5, 0, 0.2407], ["Sn", "1c", 0, 0, 0.5]], "relaxed_in": "r²SCAN", "starting_structure": "a calculated one from the Alexandria database"}, "ground_state": {"method": "r²SCAN", "program": "dft", "energy_above_hull_meV_per_atom": 46, "magnetic_order": "none"}, "notes_on_the_results": {"notes": ["By Löwdin's projections, Ru1's d orbitals hold 7.38 electrons, and dxy + dx²−y² − (dxz + dyz)/2 − dz² is +0.01, with z along the axis of Vzz; Ru2's d orbitals hold 7.60 electrons, and dxy + dx²−y² − (dxz + dyz)/2 − dz² is −0.06, with z along the axis of Vzz; Ru3's d orbitals hold 7.48 electrons, and dxy + dx²−y² − (dxz + dyz)/2 − dz² is 0.00, with z along the axis of Vzz. These counts move charge from anions to cations, so they compare only between sites with like neighbours, and to about 0.03 electron. A positive imbalance makes Vzz more positive, but uneven p orbitals, which aren't counted, often outweigh it."]}, "run_times": {"this_property": ["r²SCAN single point with electric field gradients, 2 runs (8 atoms): 13 s (1,584 k-points) and 26 s (3,328 k-points) on 16 vCPUs (AMD EPYC).", "r²SCAN single point (8 atoms, 704 k-points): 32 s on 4 vCPUs (AMD EPYC).", "Together these used 13 vCPU-minutes."]}}